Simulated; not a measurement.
{"formula": "Mg30NbVO32", "space_group": "P4/mmm", "property": "magnetic ground state among collinear orders", "method": {"name": "r²SCAN+U (U = 1 eV on V)", "program": "dft", "known_error": "On oxides and halides with a U in our tests, it told rightly whether a magnet has a net moment or is an antiferromagnet in 158 of 184, missed measured ordered moments by 0.3 μB on average, and gave an order to 10 of 11 that really have none. Its competing phases and elements may have used any of our builds. Put on one zero, their energies agreed within 0.13 meV per atom in nine of ten, but about one magnetic run in fifty ended in another state."}, "notes": ["The moments are spins alone, and a site's is that within a sphere whose radius is about 0.4 of its atom's shortest bond. That holds only a third to three quarters of a 4d or 5d ion's spin.", "A label such as O1 counts that element's sites, in the structure's order."], "caution": "Some of these results are doubtful; see the notes after them.", "values": {"magnetic_order": "ferrimagnetic", "kind_of_order_is_decided_in_this_method": true, "net_moment_μB_per_formula_unit": 0.0, "site_moments_μB": {"Nb": 1.43, "V": -2.23, "O1": 0.04, "O5": 0.04}, "list_of_orders": [{"order": "spins opposed in all of the Nb–V pairs at 5.98 Å and all of the Nb–Nb pairs at 8.45 Å", "energy_meV_per_magnetic_atom": -3.7}, {"order": "the ground state's order (spins opposed in all of the Nb–V pairs at 5.98 Å and none of the Nb–Nb pairs at 8.45 Å)", "energy_meV_per_magnetic_atom": -3.6}, {"order": "spins opposed in half of the Nb–V pairs at 5.98 Å and all of the Nb–Nb pairs at 8.45 Å", "energy_meV_per_magnetic_atom": -1.8}, {"order": "parallel spins", "energy_meV_per_magnetic_atom": 0}]}, "structure": {"cell": {"a": 8.457, "c": 8.454}, "sites": [["Mg", "1a", 0, 0, 0], ["Mg", "1c", 0.5, 0.5, 0], ["Mg", "2e", 0, 0.5, 0.5], ["Mg", "2f", 0, 0.5, 0], ["Mg", "4j", 0.2502, 0.2502, 0], ["Mg", "4k", 0.2515, 0.2515, 0.5], ["Mg", "8s", 0.252, 0, 0.248], ["Mg", "8t", 0.2497, 0.5, 0.2494], ["Nb", "1b", 0, 0, 0.5], ["V", "1d", 0.5, 0.5, 0.5], ["O", "2g", 0, 0, 0.2375], ["O", "2h", 0.5, 0.5, 0.2454], ["O", "4i", 0, 0.5, 0.2478], ["O", "4l", 0.2515, 0, 0], ["O", "4m", 0.2622, 0, 0.5], ["O", "4n", 0.25, 0.5, 0], ["O", "4o", 0.2469, 0.5, 0.5], ["O", "8r", 0.25, 0.25, 0.2503]], "relaxed_in": "r²SCAN+U (U = 1 eV on V)", "starting_structure": "a calculated one from the Materials Project"}, "ground_state": {"method": "r²SCAN+U", "program": "dft", "energy_above_hull_meV_per_atom": 50}, "notes_on_the_results": {"notes": ["By their coarse meshes of k-points, the list's energies can be several meV off.", "The lowest calculated mixture of competing phases rests on the fitted energy of V, with which that metal's compounds are usually off by 0.1 eV for each of its atoms, and seldom by over 0.3. Alloys and other metal-rich compounds of V are left out in r²SCAN+U, and one of them might lower the mixture.", "Spins are opposed in all of the Nb–V pairs at 5.98 Å and in none of the Nb–Nb pairs at 8.46 Å.", "This is the lowest state found from seven collinear starts. The list's distances and energies, per Nb or V atom, are from rougher runs with fewer k-points, on the structure relaxed from parallel spins. With the full k-points, and relaxed only where that promised a gain, this state lies 3.6 meV per Nb or V atom below parallel spins. Relaxing this order promised next to no gain, so its structure is the one to which the parallel start relaxed. The list leaves out further states, from −1.8 up.", "The crystal has moments on Nb, which has no U, and in our tests on such compounds the gap in r²SCAN+U was typically a third of HSE06's."]}}